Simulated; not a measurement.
{"material": "amorphous HfO₂", "defect": "S in place of Hf", "method": "These results are calculated by density functional theory, in the hybrid HSE06 unless a key names another functional. The film is modelled by 6 periodic cells, with no surface, which were chosen from 12 for a low energy and a wide gap. First the learned potential PET-MAD-S 1.6 quenched them from the melt at about 70 K/ps, with springs to keep hot anions from pairing. r²SCAN then aged each by keeping whichever of over 100 local disturbances lowered it, and r²SCAN+rVV10 relaxed it to zero stress. Plain r²SCAN then relaxed its atoms once more. Each site is a random Hf atom of a cell. The film only relaxes about the defect, and isn't melted or annealed with it, so an impurity that was there during growth may be bonded otherwise. Our plane-wave PAW DFT code relaxed each charge at fixed volume and spin, first in r²SCAN (500 eV) from distorted starts and from the neighbouring charges' structures, and then in HSE06 (450 eV) from the best of those, at Γ. Spin–orbit coupling and zero-point motion are left out. Charged cells have Kumagai and Oba's correction, and vertical levels that of Gake et al., both in our own code, with the film's dielectric constants from perturbation theory in r²SCAN, at Γ in one to three of its cells.", "known_error": "In our tests, mostly on vacancies, H and main-group guests in oxides and nitrides, a site's thermodynamic level in HSE06 moved by 0.05 eV in VASP at the same structures (root mean square), by 0.2 in a cell four times as large, and by 0.2 with 60% more starts, which moved a mean of six sites by 0.1. Most hardly moved, and a few by 1 eV or more. Those starts moved HSE06's vertical levels by 0.4 eV, and formation energies in both HSE06 and r²SCAN by 0.2, apart from two sites in Si₃N₄. Where we compared them, HSE06's gaps of such cells lay from about 1.5 eV under measured ones (SiO₂ and AlN) to about 1 over (Nb₂O₅), so whether a level near an edge is in a real film's gap isn't settled.", "check_against_measurements": "In HSE06, eleven vertical levels in amorphous oxides were 0.9 eV from measured absorption, photoemission and detrapping energies (root mean square), which misses our bar of 0.6, though an absorption also has the attraction that these leave out. The error in a change was 1.2 eV, against 2.1 for predicting none. HSE06's thermodynamic levels in two silicate glasses failed against redox potentials in melts: under 80% of pairs were in order, and changes were worse than predicting none. A melt compensates each charge and these cells don't, and the errors follow the defect's charge, by about 1 eV for each unit.", "definitions": "A level is the Fermi level at which two relaxed charges are equal in energy, whatever barrier lies between them. A vertical level keeps the atoms of its first charge, and has no attraction between electron and hole. Each method's edges are its own highest filled and lowest empty levels of the same cell with nothing added. They can be tail states, and they and the film's own traps can lie on the miscoordinated atoms that a fast quench leaves. U is the level at which a charge gains an electron less that at which it loses one. It is given only at sites where every carrier is on or beside the defect, and the spin on the S changes in both steps with no bond between anions made or broken, so its mean needn't be the difference of the mean levels. A carrier counts as spread if under about half of it lies in a sphere of 15 atoms' volume. So small a cell can't hold a shallow, hydrogen-like state. A state with no unpaired electron is spin-restricted. Each method has its own state of each charge, which is the lowest that it found, except that one with a spread carrier has to be 0.7 eV lower to count, and one with a carrier trapped elsewhere 0.5 eV. Charges that weren't tried can be lower, as the film itself can trap further carriers. A bond is any contact within 0.45 Å of the covalent radii's sum that no third atom bridges at over 80°. Formation energies have the Fermi level at the method's own valence edge, and exchange atoms with orthorhombic S₈ and hcp Hf. They leave out what the glass itself gained, where undoing the defect shows a gain. If the S held all the change, its formal valence would be the charge plus 4. An atom's spin or share is that in its Voronoi cell.", "charges_tried": ["+2", "+1", "0", "−1"], "site": "4 of 6", "place_angstrom": [8.58, 8.11, 4.08], "bonds_of_the_Hf_that_was_there_in_r2scan": "O at 2.03, O at 2.04, O at 2.05, O at 2.10, O at 2.11, O at 2.25 Å", "the_host_cells_atoms_by_number_of_bonds_in_r2scan": {"Hf": {"5": 1, "6": 12, "7": 23}, "O": {"2": 1, "3": 48, "4": 23}}, "structure_before_relaxing_made_from_the_r2scan_host": {"lattice_angstrom": [[10.731, 0.354, -0.204], [0.352, 11.184, -0.263], [-0.196, -0.263, 11.079]], "positions_angstrom": {"Hf1": [8.15, 4.39, 10.36], "Hf2": [6.52, 8.17, 0.96], "Hf3": [5.05, 9.75, 4.28], "Hf4": [5.68, 4.62, 1.51], "Hf5": [9.13, 2.59, 6.93], "Hf6": [9.93, 0.0, 9.22], "Hf7": [9.82, 0.9, 3.98], "Hf8": [9.76, 9.43, 1.29], "Hf9": [4.0, 7.22, 2.78], "Hf10": [4.37, 0.43, 7.4], "Hf11": [1.1, 4.89, 3.71], "Hf12": [6.21, 9.71, 9.57], "Hf13": [2.88, 9.16, 7.96], "Hf14": [6.88, 1.65, 9.15], "Hf15": [8.8, 4.62, 2.67], "Hf16": [0.75, 5.02, 8.54], "Hf17": [2.84, 2.95, 1.49], "Hf18": [4.22, 3.53, 9.6], "Hf19": [8.93, 1.56, 1.19], "Hf20": [5.09, 0.73, 1.25], "Hf21": [7.72, 10.66, 6.11], "Hf22": [0.79, 6.07, 0.69], "Hf23": [3.02, 6.62, 5.92], "Hf24": [1.5, 8.84, 3.81], "Hf25": [3.48, 6.77, 10.52], "Hf26": [1.32, 0.41, 6.57], "Hf27": [8.81, 7.66, 9.38], "Hf28": [3.44, 3.35, 5.3], "Hf29": [6.67, 1.88, 3.67], "Hf30": [6.2, 4.93, 4.94], "Hf31": [9.03, 5.56, 6.01], "Hf32": [1.25, 0.03, 1.23], "Hf33": [10.7, 8.42, 6.75], "Hf34": [1.67, 1.64, 9.66], "Hf35": [5.88, 6.75, 8.15], "O36": [5.63, 9.95, 0.49], "O37": [5.1, 6.67, 1.01], "O38": [7.47, 6.11, 9.5], "O39": [10.81, 1.42, 2.28], "O40": [2.19, 3.48, 8.79], "O41": [7.95, 0.95, 5.09], "O42": [9.07, 11.05, 2.36], "O43": [10.54, 1.93, 5.62], "O44": [8.76, 2.49, 3.21], "O45": [7.03, 6.04, 6.59], "O46": [2.13, 6.72, 3.82], "O47": [0.91, 9.97, 7.49], "O48": [4.83, 2.74, 2.04], "O49": [7.5, 5.55, 1.09], "O50": [7.88, 6.13, 4.14], "O51": [3.53, 10.28, 5.97], "O52": [2.49, 0.38, 8.3], "O53": [5.38, 7.78, 9.98], "O54": [5.5, 0.1, 5.78], "O55": [1.67, 4.58, 1.75], "O56": [1.22, 2.21, 0.44], "O57": [6.34, -0.13, 8.14], "O58": [2.55, 7.16, 1.2], "O59": [5.06, 2.26, 8.2], "O60": [8.18, 8.28, 2.1], "O61": [4.12, 7.58, 7.42], "O62": [6.98, 1.55, 1.65], "O63": [10.22, 4.3, 7.11], "O64": [2.44, 3.2, 3.6], "O65": [2.91, 1.73, 6.24], "O66": [9.73, 9.28, 8.5], "O67": [1.78, 5.71, 10.11], "O68": [10.23, 11.03, 0.0], "O69": [3.05, 0.75, 1.72], "O70": [9.72, 6.76, 7.74], "O71": [7.91, 3.78, 5.74], "O72": [10.1, 5.19, 10.02], "O73": [3.5, 1.85, 10.62], "O74": [8.49, 0.78, 7.7], "O75": [9.36, 9.54, 5.64], "O76": [4.84, 5.41, 3.28], "O77": [4.58, 10.01, 8.48], "O78": [1.73, 8.3, 5.84], "O79": [1.09, 10.66, 4.57], "O80": [3.34, 9.27, 3.18], "O81": [6.86, 3.97, 3.11], "O82": [3.91, 4.5, 0.41], "O83": [5.89, 0.49, 10.49], "O84": [5.64, 8.46, 2.71], "O85": [1.08, 9.51, 1.84], "O86": [5.39, 2.95, 4.89], "O87": [10.1, 4.61, 4.29], "O88": [6.19, 3.38, 10.49], "O89": [7.15, 8.39, 8.21], "O90": [10.33, 7.99, -0.09], "O91": [2.65, 8.36, 9.71], "O92": [4.42, 7.64, 4.81], "O93": [6.98, 9.12, 4.89], "O94": [10.78, 1.75, 8.21], "O95": [1.06, -0.29, 10.27], "O96": [4.49, 5.06, 6.08], "O97": [8.91, 12.51, 9.95], "O98": [8.02, 9.16, -0.31], "O99": [4.52, 5.47, 9.13], "O100": [-0.42, 8.39, 3.39], "O101": [1.52, 6.6, 7.56], "O102": [5.43, 0.21, 3.24], "O103": [2.0, 4.79, 5.6], "O104": [8.94, 3.34, 11.97], "O105": [10.29, 6.02, 2.15], "O106": [8.04, 3.32, 8.59], "O107": [10.03, 7.14, 5.25], "S108": [8.58, 8.11, 4.08]}}, "gap_in_hse06_ev": 5.55, "gap_in_r2scan_ev": 4.42, "levels": [{"charges": "+2/+1", "above_valence_edge_in_hse06_ev": 3.99, "below_conduction_edge_in_hse06_ev": 1.56, "above_valence_edge_in_r2scan_ev": 2.94}, {"charges": "+1/0", "above_valence_edge_in_hse06_ev": 1.1, "below_conduction_edge_in_hse06_ev": 4.45, "above_valence_edge_in_r2scan_ev": 0.51}, {"charges": "0/−1", "above_valence_edge_in_hse06_ev": 4.03, "below_conduction_edge_in_hse06_ev": 1.52, "above_valence_edge_in_r2scan_ev": 3.04}, {"charges": "+2/0", "above_valence_edge_in_hse06_ev": 2.54, "below_conduction_edge_in_hse06_ev": 3.01, "above_valence_edge_in_r2scan_ev": 1.73}], "vertical_levels": [{"from_charge": "+1", "to_charge": "+2", "above_valence_edge_in_hse06_ev": -0.3, "below_conduction_edge_in_hse06_ev": 5.85, "notes_on_hse06": ["Here it lies within the valence band."]}, {"from_charge": "+1", "to_charge": "0", "above_valence_edge_in_hse06_ev": 2.94, "below_conduction_edge_in_hse06_ev": 2.61}, {"from_charge": "0", "to_charge": "+1", "above_valence_edge_in_hse06_ev": -0.1, "below_conduction_edge_in_hse06_ev": 5.65, "notes_on_hse06": ["Here it lies within the valence band."]}, {"from_charge": "−1", "to_charge": "0", "above_valence_edge_in_hse06_ev": 0.98, "below_conduction_edge_in_hse06_ev": 4.57}], "u_by_charge_in_hse06_ev": {"+1": -2.89, "0": 2.93}, "states_in_hse06": [{"charge": "+2", "unpaired_electrons": 0, "lowest_of_the_charges_tried_at_fermi_levels": "below 2.54 eV", "formation_energy_in_r2scan_ev": 5.85, "correction_included_in_hse06_ev": -0.11, "bonds_of_the_added_S": "O at 1.46, O at 1.46, O at 1.47, O at 1.51 Å", "unpaired_electrons_tried_in_either_method": [0], "starts": {"HSE06": 1, "r²SCAN": 14}, "largest_force_ev_per_angstrom": 0.006, "relaxed_positions_of_atoms_that_moved_over_0.15_angstrom": {"Hf2": [6.21, 8.38, 0.86], "Hf3": [4.8, 10.02, 3.95], "Hf6": [10.13, -0.17, 9.43], "Hf8": [9.72, 9.3, 1.47], "Hf9": [3.75, 6.99, 2.72], "Hf11": [0.94, 5.07, 3.96], "Hf15": [8.9, 4.35, 2.5], "Hf16": [0.83, 4.87, 8.61], "Hf17": [2.84, 3.22, 1.61], "Hf19": [8.94, 1.32, 1.16], "Hf20": [4.99, 0.97, 1.04], "Hf22": [0.94, 5.95, 0.74], "Hf23": [2.88, 6.53, 6.09], "Hf24": [1.88, 9.04, 4.3], "Hf26": [1.21, 0.49, 6.78], "Hf27": [8.87, 7.53, 9.56], "Hf30": [6.16, 4.79, 5.04], "Hf31": [9.09, 5.7, 6.02], "Hf32": [1.4, -0.3, 1.7], "Hf33": [10.66, 8.37, 6.92], "Hf34": [1.73, 1.72, 9.86], "O36": [5.45, 10.15, 0.35], "O39": [10.87, 1.26, 2.34], "O41": [7.86, 0.86, 4.95], "O44": [8.76, 2.37, 3.1], "O46": [1.97, 6.86, 4.03], "O47": [0.92, 9.99, 7.72], "O48": [4.89, 2.86, 2.1], "O49": [7.66, 5.36, 1.12], "O50": [7.97, 6.7, 4.13], "O51": [3.22, 10.38, 5.91], "O54": [5.43, -0.3, 5.78], "O55": [2.26, 5.2, 2.19], "O56": [1.38, 3.29, 0.27], "O58": [2.58, 7.44, 1.08], "O60": [7.82, 8.11, 2.19], "O64": [2.2, 3.23, 3.63], "O66": [9.96, 9.1, 8.86], "O68": [10.42, 10.73, 0.22], "O69": [2.9, 1.07, 1.64], "O74": [8.45, 0.88, 7.55], "O75": [9.2, 9.38, 6.16], "O76": [4.98, 5.52, 3.32], "O77": [4.68, 9.96, 8.28], "O78": [1.8, 8.29, 6.22], "O79": [0.68, 10.48, 5.01], "O80": [2.99, 10.31, 3.13], "O81": [6.97, 4.05, 3.22], "O84": [5.14, 8.61, 2.53], "O85": [0.82, 9.22, 2.5], "O87": [9.86, 4.66, 4.29], "O89": [7.25, 8.37, 8.32], "O90": [10.31, 7.81, 0.22], "O92": [3.85, 8.15, 4.51], "O93": [7.23, 8.99, 4.38], "O95": [1.03, 0.01, 10.73], "O96": [4.39, 5.04, 5.95], "O97": [8.89, 12.07, 9.93], "O98": [7.95, 9.08, -0.16], "O100": [-1.21, 8.17, 3.82], "O101": [1.61, 6.41, 7.71], "O102": [5.31, 0.35, 3.13], "O103": [1.95, 4.7, 5.72], "O104": [9.03, 3.07, 11.81], "O105": [10.44, 5.62, 2.03], "O106": [8.2, 3.24, 8.69], "O107": [10.54, 6.89, 5.39], "S108": [8.13, 8.08, 3.67]}}, {"charge": "+1", "unpaired_electrons": 1, "carriers": "on or beside the defect", "formation_energy_in_r2scan_ev": 8.79, "correction_included_in_hse06_ev": -0.13, "bonds_of_the_added_S": "O at 1.48, O at 1.50, O at 1.54 Å", "atoms_with_most_spin": [{"atom": "O50", "spin": 0.37, "from_the_added_atom_angstrom": 2.3, "bonds": "Hf at 2.18, Hf at 2.20, Hf at 2.27 Å"}, {"atom": "S108", "spin": 0.3}, {"atom": "O93", "spin": 0.12, "from_the_added_atom_angstrom": 1.5, "bonds": "S at 1.50, Hf at 2.41, Hf at 2.59 Å"}, {"atom": "O100", "spin": 0.11, "from_the_added_atom_angstrom": 1.5, "bonds": "S at 1.48, Hf at 2.26 Å"}], "unpaired_electrons_tried_in_either_method": [1], "starts": {"HSE06": 1, "r²SCAN": 24}, "largest_force_ev_per_angstrom": 0.026, "relaxed_positions_of_atoms_that_moved_over_0.15_angstrom": {"Hf2": [6.25, 8.33, 0.89], "Hf3": [4.8, 10.02, 3.97], "Hf6": [10.09, -0.14, 9.4], "Hf8": [9.68, 9.35, 1.44], "Hf9": [3.77, 6.99, 2.7], "Hf11": [1.02, 5.0, 3.9], "Hf15": [8.83, 4.48, 2.66], "Hf17": [2.83, 3.19, 1.57], "Hf20": [4.99, 0.95, 1.05], "Hf23": [2.93, 6.55, 6.06], "Hf24": [1.87, 9.02, 4.25], "Hf26": [1.23, 0.49, 6.76], "Hf27": [8.88, 7.52, 9.55], "Hf31": [9.09, 5.67, 5.93], "Hf32": [1.38, -0.3, 1.67], "Hf33": [10.66, 8.36, 6.9], "Hf34": [1.71, 1.71, 9.85], "O36": [5.49, 10.11, 0.38], "O39": [10.89, 1.29, 2.34], "O41": [7.89, 0.86, 4.99], "O46": [1.99, 6.84, 3.99], "O47": [0.91, 10.0, 7.7], "O49": [7.6, 5.44, 1.13], "O50": [7.9, 5.96, 4.1], "O51": [3.25, 10.39, 5.9], "O54": [5.43, -0.25, 5.79], "O55": [2.22, 5.15, 2.13], "O56": [1.33, 3.2, 0.26], "O58": [2.57, 7.43, 1.09], "O60": [7.86, 8.12, 2.27], "O64": [2.28, 3.22, 3.62], "O66": [9.93, 9.12, 8.84], "O68": [10.39, 10.79, 0.21], "O69": [2.9, 1.03, 1.61], "O72": [10.03, 5.36, 10.03], "O75": [9.17, 9.37, 6.18], "O77": [4.67, 9.96, 8.3], "O78": [1.79, 8.3, 6.19], "O79": [0.72, 10.49, 4.97], "O80": [2.99, 10.27, 3.11], "O84": [5.17, 8.59, 2.55], "O85": [0.82, 9.22, 2.44], "O89": [7.25, 8.37, 8.33], "O90": [10.32, 7.87, 0.2], "O92": [3.85, 8.13, 4.52], "O93": [7.21, 9.16, 4.37], "O95": [1.02, -0.02, 10.69], "O96": [4.46, 5.09, 5.92], "O97": [8.9, 12.16, 9.96], "O98": [7.97, 9.07, -0.13], "O100": [-1.17, 8.4, 3.83], "O101": [1.63, 6.42, 7.67], "O102": [5.3, 0.33, 3.13], "O104": [8.97, 3.17, 11.9], "O105": [10.4, 5.72, 2.08], "O106": [8.18, 3.26, 8.72], "O107": [10.45, 6.96, 5.35], "S108": [8.19, 8.21, 3.77]}}, {"charge": "0", "unpaired_electrons": 0, "carriers": "on or beside the defect", "lowest_of_the_charges_tried_at_fermi_levels": "above 2.54 eV and below 4.03 eV", "formation_energy_in_r2scan_ev": 9.3, "bonds_of_the_added_S": "O at 1.52, O at 1.54, O at 1.60 Å", "unpaired_electrons_tried_in_either_method": [0, 2], "starts": {"HSE06": 1, "r²SCAN": 49}, "largest_force_ev_per_angstrom": 0.032, "relaxed_positions_of_atoms_that_moved_over_0.15_angstrom": {"Hf2": [6.37, 8.33, 0.91], "Hf3": [4.93, 10.04, 3.92], "Hf6": [10.14, -0.16, 9.43], "Hf8": [9.77, 9.28, 1.41], "Hf9": [3.95, 7.06, 2.74], "Hf11": [1.04, 5.06, 3.88], "Hf13": [2.93, 9.04, 7.85], "Hf15": [8.82, 4.44, 2.74], "Hf17": [2.87, 3.26, 1.55], "Hf19": [8.97, 1.4, 1.15], "Hf20": [4.99, 0.98, 1.03], "Hf22": [0.64, 5.51, 0.64], "Hf24": [1.93, 9.02, 4.17], "Hf26": [1.25, 0.5, 6.79], "Hf27": [8.87, 7.56, 9.52], "Hf30": [6.31, 4.76, 4.96], "Hf31": [9.11, 5.64, 5.86], "Hf32": [1.45, -0.31, 1.64], "Hf34": [1.62, 1.85, 9.82], "O36": [5.56, 10.12, 0.43], "O37": [5.26, 6.64, 1.0], "O39": [10.93, 1.24, 2.32], "O41": [7.91, 0.83, 4.93], "O44": [8.82, 2.37, 3.14], "O46": [2.13, 6.83, 3.98], "O47": [0.99, 10.0, 7.73], "O49": [7.65, 5.41, 1.15], "O50": [7.93, 5.74, 4.14], "O51": [3.24, 10.4, 6.13], "O52": [2.53, 0.76, 8.41], "O54": [5.38, -0.17, 5.78], "O55": [2.14, 5.21, 2.03], "O56": [1.26, 3.42, 0.28], "O58": [2.97, 7.78, 1.2], "O60": [8.0, 8.23, 2.29], "O61": [4.28, 7.58, 7.25], "O64": [2.32, 3.31, 3.58], "O66": [9.96, 9.12, 8.8], "O67": [1.67, 5.85, 10.24], "O68": [10.5, 10.72, 0.16], "O69": [2.9, 1.08, 1.62], "O72": [9.98, 5.15, 9.88], "O74": [8.37, 0.89, 7.56], "O75": [9.14, 9.38, 6.18], "O78": [1.8, 8.3, 6.1], "O79": [0.83, 10.5, 4.93], "O80": [3.08, 10.31, 3.13], "O81": [6.87, 3.82, 3.06], "O82": [3.98, 4.65, 0.33], "O83": [5.8, 0.55, 10.35], "O84": [5.38, 8.57, 2.62], "O85": [0.91, 9.2, 2.38], "O87": [10.13, 4.47, 4.35], "O90": [10.23, 7.68, 0.17], "O92": [3.93, 8.22, 4.53], "O93": [7.28, 9.47, 4.26], "O95": [1.04, 0.1, 10.71], "O96": [4.49, 5.09, 5.92], "O97": [8.88, 12.07, 9.93], "O100": [-1.07, 8.68, 3.82], "O101": [1.73, 6.55, 7.67], "O102": [5.31, 0.38, 3.08], "O104": [9.01, 3.15, 11.87], "O105": [10.34, 5.75, 2.18], "O106": [8.12, 3.23, 8.71], "O107": [10.5, 6.95, 5.29], "S108": [8.3, 8.4, 3.85]}}, {"charge": "−1", "unpaired_electrons": 1, "carriers": "on or beside the defect", "lowest_of_the_charges_tried_at_fermi_levels": "above 4.03 eV", "formation_energy_in_r2scan_ev": 12.34, "correction_included_in_hse06_ev": 0.33, "bonds_of_the_added_S": "O at 1.53, O at 1.58 Å", "atoms_with_most_spin": [{"atom": "S108", "spin": 0.6}, {"atom": "O100", "spin": 0.16, "from_the_added_atom_angstrom": 1.5, "bonds": "S at 1.53, Hf at 2.23, Hf at 2.62 Å"}, {"atom": "O60", "spin": 0.1, "from_the_added_atom_angstrom": 1.6, "bonds": "S at 1.58, Hf at 2.15, Hf at 2.26 Å"}], "unpaired_electrons_tried_in_either_method": [1], "starts": {"HSE06": 1, "r²SCAN": 37}, "largest_force_ev_per_angstrom": 0.032, "relaxed_positions_of_atoms_that_moved_over_0.15_angstrom": {"Hf2": [6.39, 8.38, 0.96], "Hf3": [4.91, 10.06, 4.22], "Hf6": [10.04, -0.07, 9.32], "Hf7": [9.77, 0.74, 4.04], "Hf8": [9.85, 9.24, 1.23], "Hf11": [1.04, 5.02, 3.81], "Hf13": [2.92, 9.03, 7.85], "Hf14": [6.94, 1.55, 9.05], "Hf15": [8.82, 4.38, 2.74], "Hf17": [2.89, 3.25, 1.52], "Hf19": [8.95, 1.34, 1.2], "Hf20": [5.02, 0.93, 1.11], "Hf21": [7.59, 10.51, 6.05], "Hf22": [0.62, 5.43, 0.58], "Hf24": [1.85, 8.93, 3.99], "Hf26": [1.28, 0.47, 6.71], "Hf30": [6.29, 4.79, 4.94], "Hf31": [9.11, 5.59, 5.86], "Hf32": [1.47, -0.27, 1.6], "Hf34": [1.63, 1.84, 9.78], "O36": [5.51, 10.1, 0.41], "O37": [5.35, 6.66, 1.02], "O39": [10.91, 1.22, 2.3], "O41": [7.9, 0.66, 4.92], "O42": [9.15, 10.86, 2.29], "O44": [8.8, 2.3, 3.18], "O47": [1.01, 10.01, 7.69], "O49": [7.68, 5.37, 1.14], "O50": [7.94, 5.75, 4.13], "O51": [3.42, 10.41, 6.05], "O52": [2.52, 0.74, 8.36], "O54": [5.4, 0.41, 5.69], "O55": [2.08, 5.12, 1.97], "O56": [1.27, 3.36, 0.26], "O58": [3.02, 7.67, 1.21], "O60": [8.12, 8.18, 2.21], "O61": [4.26, 7.58, 7.24], "O66": [9.85, 9.21, 8.67], "O67": [1.67, 5.81, 10.21], "O68": [10.4, 10.77, 0.05], "O69": [2.94, 1.09, 1.62], "O71": [7.9, 3.61, 5.79], "O72": [10.02, 4.97, 9.83], "O75": [9.29, 9.47, 5.91], "O76": [5.01, 5.44, 3.28], "O78": [1.78, 8.34, 6.02], "O79": [0.91, 10.5, 4.81], "O80": [3.06, 10.21, 3.07], "O81": [6.87, 3.77, 3.07], "O82": [4.01, 4.68, 0.34], "O84": [5.45, 8.65, 2.69], "O85": [1.01, 9.17, 2.09], "O87": [10.14, 4.45, 4.33], "O90": [10.21, 7.61, 0.02], "O92": [3.84, 8.19, 4.53], "O93": [6.46, 9.19, 5.16], "O95": [1.01, 0.11, 10.65], "O96": [4.47, 5.14, 5.9], "O97": [8.86, 12.19, 9.98], "O100": [-0.62, 8.19, 3.53], "O101": [1.71, 6.6, 7.63], "O102": [5.29, 0.31, 3.12], "O104": [8.98, 3.1, 11.9], "O105": [10.32, 5.69, 2.12], "O107": [10.46, 6.92, 5.32], "S108": [8.65, 8.3, 3.7]}}]}